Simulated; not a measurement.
{"formula": "As2Se3", "space_group": "P-1", "property": "point defect", "of": {"defect": "Se vacancy", "site": ["Se", "2i", 0.3219, 0.7824, 0.8853]}, "method": {"name": "DD-RSH-CAM supercell at one k-point, with the atoms held where r²SCAN+rVV10 left them after a search in PBEsol, and corrected for its size", "program": "VASP 6.6.1, with our DFT code for the band gap and the permittivities, and pydefect 0.10.1 for the correction", "known_error": "Seven anion vacancies' levels were 0.2 eV from measured ones on average."}, "notes": ["Only the nearest neighbours are listed, so longer bonds may be left out.", "The remaining notes are on the crystal's structure and ground state.", "The gap in r²SCAN+rVV10 is typically 20 to 30% too narrow, by our tests."], "caution": "Some of these results are doubtful; see the notes after them.", "structure": {"cell": {"a": 6.063, "b": 9.103, "c": 10.547, "alpha": 102.12, "beta": 102.63, "gamma": 89.73}, "sites": [["As", "2i", 0.0573, 0.1292, 0.1643], ["As", "2i", 0.1786, 0.8173, 0.3373], ["As", "2i", 0.3925, 0.6878, 0.6667], ["As", "2i", 0.3942, 0.3701, 0.8275], ["Se", "2i", 0.0545, 0.2848, 0.8804], ["Se", "2i", 0.0854, 0.0779, 0.3829], ["Se", "2i", 0.2316, 0.3792, 0.2438], ["Se", "2i", 0.2604, 0.4275, 0.6104], ["Se", "2i", 0.3219, 0.7824, 0.8853], ["Se", "2i", 0.4955, 0.881, 0.2551]], "relaxed_in": "r²SCAN+rVV10", "starting_structure": "a guess, made by putting other elements into another crystal's structure, and relaxing or resizing it with learned potentials"}, "values": {"host_band_gap_eV": 2.14, "stable_charges": [0], "further_charges_may_be_stable": true, "transition_levels": []}, "ground_state": {"method": "r²SCAN+rVV10", "program": "our DFT code", "energy_above_hull_meV_per_atom": 21, "magnetic_order": "none"}, "notes_on_the_results": {"notes": ["From another starting structure this defect rearranged the whole cell, so a lower form exists, its energies are upper limits, and its levels may be wrong.", "Charges from +2 to 0 were calculated, in a supercell of 60 atoms whose images lie 11.0 Å apart. There, at one mean-value k-point, away from Γ, VASP relaxed nine defect structures with PBEsol, and then, with r²SCAN+rVV10, the best at each charge that the defect held. A relaxation stops, often at its first step in the second functional, once it is predicted to gain under 4 meV more in the first or 8 meV in the second, and that gain is counted. One that runs out of steps may have up to 50 meV left. The size correction (after Kumagai and Oba) uses a static permittivity of 7.2 to 10.2 by axis. Of two sites it is on the one that is lowest at a charge of +2, by 0.14 eV in PBEsol. Its other charges were started only there, and on another site its levels may differ. Of the six sites that Se has, only three were calculated.", "VASP then ran DD-RSH-CAM on three of the defect's structures and on the perfect cell, with the atoms held. Those are the states that were stable in r²SCAN or might become so, and the hybrid hasn't tested any other charge. The valence-band top is the perfect cell's highest level, moved by r²SCAN's step from its k-point to the true top, and the gap of 2.1 eV is DD-RSH-CAM's by our DFT code. DD-RSH-CAM's share of exact exchange falls from 100% at short range to 13% at long range, which is the inverse of the crystal's electronic permittivity, and is half way between at 0.4 Å.", "The defect is neutral at every Fermi level, with no level found in the gap. No positive state was found to be stable in the gap (though the crossing (+2/0) lies only 0.03 eV inside the valence band). No negative state was found to be stable in the gap.", "Counting from the valence-band top, the study from r²SCAN+rVV10's energies, in HSE06's gap of 1.9 eV, has no level in the gap.", "At a charge of 0, one As atom nearby moves 1.0 Å towards the site, and then has 2 Se at 2.41 to 2.44 Å and 1 As at 2.63 Å.", "At a charge of +2, DD-RSH-CAM leaves a force of 0.7 eV/Å, net of any in the perfect cell, on an atom of a localised state that misses being stable by 0.06 eV, so that state might gain up to some tenths of an eV by relaxing.", "It didn't settle on every site, so a lower one may have been missed. No run was made at a negative charge, since the search stops where PBEsol shows no level of the defect's own for more electrons, so such a state isn't ruled out.", "The study in r²SCAN has these doubts, which the hybrid hasn't tested. With the Fermi level at the conduction-band bottom, As on Se's site and a distant vacancy of As together cost 1.1 eV less, so there this vacancy may turn into such a pair.", "The remark that a lower form exists rests on a run at a charge of −2, beyond the charges that were calculated here. So a further charge may be stable, but that doesn't show a lower form at any of these.", "The remaining notes are on the crystal's structure and ground state.", "The crystal lies 21 meV per atom above another structure of this formula, a measured one (COD 9011471) in space group P2_1/c."]}, "run_times": {"this_property": ["Our DFT code, r²SCAN DFPT permittivity and Born charges with their ground state (20 atoms, 36 k-points, further k-points of its own for the field's response): 2.0 min on 16 vCPUs (AMD EPYC).", "Our DFT code, RPA@r²SCAN dielectric matrix at one q-point with its ground state (20 atoms, 2 k-points, 2,315 empty bands, 100 eV screening cutoff): 2.5 min on 16 vCPUs (Intel Xeon).", "Our DFT code, DD-RSH-CAM single point (20 atoms, 30 k-points): 9.0 min on 32 vCPUs (Intel Xeon).", "Our DFT code, DD-RSH-CAM's screened stand-in single point with band energies (20 atoms, 30 k-points, bands at 4 k-points): 13 min on 32 vCPUs (Intel Xeon).", "Our DFT code, r²SCAN single point (20 atoms, 24 k-points): 25 s on 4 vCPUs (AMD EPYC).", "Our DFT code, r²SCAN single point (20 atoms, 72 k-points): 20 s on 16 vCPUs (AMD EPYC).", "Our DFT code, r²SCAN single point with band energies, 3 runs (20 atoms, 24 k-points): from 15 s (bands at 15 k-points) to 26 s (bands at 84 k-points) on 16 vCPUs (AMD EPYC), summing to 61 s.", "Our DFT code, HSE06 single point with band energies (20 atoms, 30 k-points, bands at 4 k-points): 6.8 min on 32 vCPUs (Intel Xeon).", "Our DFT code, r²SCAN single point with band energies (20 atoms, 45 k-points, bands at 4 k-points): 17 s on 16 vCPUs (Intel Xeon).", "Our DFT code, r²SCAN DFPT Γ-point phonons, permittivity and Born charges with their ground state (20 atoms, 36 k-points, further k-points of its own for the field's response): 4.5 min on 16 vCPUs (Intel Xeon).", "pydefect, finite-size charge corrections, 10 runs: 2 to 3 s each on 4 vCPUs (AMD EPYC), summing to 23 s.", "Its runs, timed or not, include those on the perfect crystal, and the semilocal search for the defect's structures."]}}